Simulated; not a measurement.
{"formula": "Cs2OsO2Cl4", "space_group": "I4/mmm", "property": "refractive index and optical absorption", "method": {"name": "r²SCAN+rVV10 by independent particles, moved to HSE06's gap, without excitons, local fields, phonons or spin–orbit coupling", "program": "dft", "known_error": "In our tests on 54 crystals with direct gaps over 1.2 eV, it missed the refractive index measured below the gap by 3% on average, while Abbe numbers were about a quarter too high, and absorption near the edge was often only half the measured."}, "notes": ["If p, d or f levels of Os form a band edge, spin–orbit coupling mixes them, which can brighten a weak or forbidden transition, though not one that parity forbids, and can shrink the spread between polarisations.", "If this gap lies between the filled and the empty d levels of Os, excitations within that shell can absorb light far below it.", "The onsets share the error of HSE06's gap. In our tests on 13 compounds of Ru, Rh or Os without moments, to which it gave under 2.3 eV, HSE06's gap was always wider than the measured one, by 0.35 eV on average.", "Coordinates of k are in the reciprocal axes of the conventional cell.", "The remaining notes are on the crystal's structure and ground state.", "The gap in r²SCAN+rVV10 is typically 20 to 30% too narrow, by our tests."], "caution": "Some of these results are doubtful; see the notes after them.", "values": {"refractive_index_at_long_wavelengths": 1.86, "electronic_permittivity": 3.44, "refractive_index_at_589_nm": 1.91, "refractive_index_at_589_nm_by_polarisation": {"across c": 1.83, "along c": 2.06}, "birefringence_at_long_wavelengths": 0.19, "birefringence_at_589_nm": 0.227, "abbe_number": 22, "onset_of_direct_absorption_at_1_per_μm_eV": 4.47, "onset_above_band_gap_eV": 1.37, "onset_of_direct_absorption_at_10_per_μm_eV": 4.65, "direct_absorption_at_589_nm_per_μm": 0, "efficiency_of_an_ideal_solar_cell_0.5_μm_thick_by_direct_absorption_percent": 0.2}, "structure": {"cell": {"a": 7.041, "c": 9.951}, "sites": [["Cs", "4d", 0, 0.5, 0.25], ["Os", "2a", 0, 0, 0], ["O", "4e", 0, 0, 0.1745], ["Cl", "8h", 0.241, 0.241, 0]], "relaxed_in": "r²SCAN+rVV10", "starting_structure": "a calculated one, made by putting other elements into a structure from the Materials Project or the Crystallography Open Database and relaxing it with the learned potential PET-OMat"}, "ground_state": {"method": "r²SCAN+rVV10", "program": "dft", "energy_above_hull_meV_per_atom": 3, "magnetic_order": "none"}, "notes_on_the_results": {"notes": ["Every transition is moved up by 1.27 eV, which makes the least direct gap 3.10 eV, as in HSE06. That is also its band gap.", "The transition across r²SCAN+rVV10's least direct gap, at the zone-boundary point k = (0.5, 0.5, 0), is forbidden or nearly so: its Kane energy 2|p|²/m is under 0.01 eV. The first transition at that point whose mean Kane energy is 1 eV or more lies 1.78 eV higher.", "Direct absorption that is under 1 per μm, but can still matter in a thick piece, begins at the least direct gap of 3.10 eV.", "Some polarisation reaches 1 per μm at 4.39 eV, and at 4.67 eV all of them do, a spread of 0.29 eV. By axis, it is first reached at 4.67 eV across c and 4.39 eV along c.", "Up to 10 eV, the mean ε₂, smoothed by 0.1 eV, has peaks of 6.5 at 5.2 eV, 2.9 at 6.7 eV and 3.2 at 7.4 eV.", "Sunlight (AM1.5G) offers 1.4 mA/cm² above the band gap of 3.10 eV, of which a film 500 nm thick on a mirror, with no reflection at its front, absorbs 0.1. With only the radiative loss of a perfect absorber with that gap, a film's efficiency would be 0.2%.", "Spin–orbit coupling, which is left out, narrows the least direct gap by 0.07 eV, and may move the onsets by as much."]}, "run_times": {"this_property": ["HSE06 single point with band energies (9 atoms, 75 k-points, bands at 4 k-points): 15 s on 16 vCPUs (AMD EPYC).", "r²SCAN+rVV10 single point with independent-particle optics (9 atoms, 75 k-points, 87 bands, k·p interpolation between the k-points): 25 s on 4 vCPUs (AMD EPYC).", "r²SCAN+rVV10 single point with independent-particle optics (9 atoms, 75 k-points, 1 k-point for the optics, 22 empty bands): 17 s on 4 vCPUs (AMD EPYC).", "Together these used 6.8 vCPU-minutes."]}}